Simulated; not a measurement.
{"formula": "Rb2KCl3", "space_group": "Immm", "property": "spin–orbit splittings at the band edges", "method": {"name": "r²SCAN with spin–orbit coupling", "program": "dft", "known_error": "In our tests on 11 semiconductors with no atom heavier than tellurium, r²SCAN's split-off energies were typically 5% under the measured ones (in Carrier and Wei, arXiv:cond-mat/0403409), while its gaps are usually too narrow, and its spin splittings have had only one test against measurement (Sakano et al., arXiv:1205.3005)."}, "notes": ["The bands, and so the gap, were made self-consistent with spin–orbit coupling, with no atom moved.", "The crystal has an inversion, which with time reversal keeps every level twofold, so no band's spins are split.", "The remaining notes are on the crystal's structure and ground state.", "The gap of a halide in r²SCAN+rVV10 is typically 25 to 35% too narrow, by our tests."], "caution": "Some of these results are doubtful; see the notes after them.", "structure": {"cell": {"a": 4.547, "b": 6.458, "c": 13.69}, "sites": [["Rb", "4i", 0, 0, 0.3318], ["K", "2a", 0, 0, 0], ["Cl", "2d", 0.5, 0, 0.5], ["Cl", "4j", 0.5, 0, 0.1585]], "relaxed_in": "r²SCAN+rVV10", "starting_structure": "a calculated one from the Alexandria database"}, "values": {"r²SCAN_gap_without_the_coupling_eV": 5.71, "r²SCAN_gap_with_the_coupling_eV": 5.67, "valence_top_at": "Γ", "conduction_bottom_at": "Γ", "valence_spin_splitting_meV": 0, "valence_spin_splitting_coefficient_α_eV_Å": 0, "conduction_spin_splitting_meV": 0, "conduction_spin_splitting_coefficient_α_eV_Å": 0}, "ground_state": {"method": "r²SCAN+rVV10", "program": "dft", "energy_above_hull_meV_per_atom": 8, "magnetic_order": "none"}, "notes_on_the_results": {"notes": ["Without the coupling, the valence edge at Γ has three levels within 11 meV. With it, the second pair of levels there lies 6.1 meV lower than the first, and the third 132 meV lower. The closest fit to one threefold level has a split-off energy of 128 meV. That doesn't count as a value, since without the coupling another level lies only 236 meV beyond them, and may be among those pairs.", "Without the coupling, the conduction edge isn't a threefold level that lies clear of the other bands, so it gets no split-off energy."]}, "run_times": {"this_property": ["r²SCAN single point, 2 runs (6 atoms): 7 s (48 k-points) and 10 s (192 k-points) on 4 vCPUs (Intel Xeon).", "r²SCAN single point with band energies, 2 runs (6 atoms, 48 k-points): 6 s (bands at 4 k-points) and 12 s (bands at 78 k-points) on 4 vCPUs (Intel Xeon).", "r²SCAN+SOC single point with band energies (6 atoms, 48 k-points, with a search for the band edges over many further k-points): 9 s on 16 vCPUs (Intel Xeon).", "Together these used 4.7 vCPU-minutes."]}}